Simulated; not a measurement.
{"formula": "Bi7Ta3O18", "space_group": "P1", "property": "point defect", "of": {"defect": "Pb on Bi's site", "site": ["Bi", "1a", 0.9013, 0.7033, 0.4116]}, "method": {"name": "HSE06 supercell at one k-point, with the atoms held where r²SCAN left them after a search in PBEsol, and corrected for its size", "program": "VASP 6.6.1, with our DFT code for the band gap and the permittivities, and pydefect 0.10.1 for the correction", "known_error": "Only two deep acceptors' levels were checked, which were 0.06 and 0.13 eV deeper than measured."}, "notes": ["Spin–orbit coupling is left out, and could move a level in the 6p shell of Pb by half an eV or more, though hardly one in its 6s shell.", "Only the nearest neighbours are listed, so longer bonds may be left out.", "In such a compound of Bi and Ta, HSE06's gap may be too wide as well as too narrow, and the levels' depths err with it.", "The remaining notes are on the crystal's structure and ground state.", "With spin–orbit coupling a gap in r²SCAN is usually too narrow, so it needn't be nearer the real one than the gap without."], "caution": "Some of these results are doubtful; see the notes after them.", "structure": {"cell": {"a": 6.655, "b": 7.613, "c": 16.687, "alpha": 103.15, "beta": 94.23, "gamma": 90.06}, "sites": [["Bi", "1a", 0, 0, 0], ["Bi", "1a", 0.0025, 0.4811, 0.9764], ["Bi", "1a", 0.132, 0.0336, 0.5845], ["Bi", "1a", 0.1297, 0.5413, 0.6197], ["Bi", "1a", 0.2998, 0.9045, 0.7992], ["Bi", "1a", 0.3573, 0.3889, 0.7959], ["Bi", "1a", 0.4681, 0.7556, 0.016], ["Bi", "1a", 0.4751, 0.2534, 0.0173], ["Bi", "1a", 0.6162, 0.8046, 0.616], ["Bi", "1a", 0.6292, 0.2927, 0.5884], ["Bi", "1a", 0.669, 0.0984, 0.2009], ["Bi", "1a", 0.7206, 0.5939, 0.1897], ["Bi", "1a", 0.9013, 0.7033, 0.4116], ["Bi", "1a", 0.9587, 0.2159, 0.4048], ["Ta", "1a", 0.1915, 0.8427, 0.188], ["Ta", "1a", 0.1952, 0.341, 0.1902], ["Ta", "1a", 0.418, 0.4611, 0.4167], ["Ta", "1a", 0.4237, 0.9566, 0.4119], ["Ta", "1a", 0.828, 0.6462, 0.7936], ["Ta", "1a", 0.8334, 0.1417, 0.7908], ["O", "1a", 0.1228, 0.579, 0.7598], ["O", "1a", 0.1276, 0.1781, 0.7781], ["O", "1a", 0.1179, 0.505, 0.434], ["O", "1a", 0.1239, 0.9272, 0.4443], ["O", "1a", 0.1348, 0.5978, 0.2007], ["O", "1a", 0.1625, 0.3143, 0.0606], ["O", "1a", 0.1655, 0.739, 0.0616], ["O", "1a", 0.2421, 0.0777, 0.1605], ["O", "1a", 0.2882, 0.8222, 0.6656], ["O", "1a", 0.303, 0.9275, 0.2993], ["O", "1a", 0.3086, 0.9812, 0.9652], ["O", "1a", 0.3179, 0.3677, 0.2978], ["O", "1a", 0.316, 0.4717, 0.9347], ["O", "1a", 0.333, 0.3243, 0.6473], ["O", "1a", 0.3575, 0.2192, 0.4375], ["O", "1a", 0.4568, 0.9779, 0.5372], ["O", "1a", 0.4601, 0.563, 0.5369], ["O", "1a", 0.4711, 0.6983, 0.3952], ["O", "1a", 0.4912, 0.3664, 0.156], ["O", "1a", 0.4913, 0.7872, 0.1577], ["O", "1a", 0.5472, 0.1005, 0.8026], ["O", "1a", 0.553, 0.7032, 0.8035], ["O", "1a", 0.6449, 0.0378, 0.0725], ["O", "1a", 0.6947, 0.0068, 0.4012], ["O", "1a", 0.6992, 0.4034, 0.4058], ["O", "1a", 0.7378, 0.5294, 0.0644], ["O", "1a", 0.7766, 0.5397, 0.6687], ["O", "1a", 0.7744, 0.1382, 0.6723], ["O", "1a", 0.798, 0.41, 0.8208], ["O", "1a", 0.8812, 0.7813, 0.5385], ["O", "1a", 0.8872, 0.8817, 0.764], ["O", "1a", 0.9038, 0.1604, 0.912], ["O", "1a", 0.9113, 0.8939, 0.197], ["O", "1a", 0.9153, 0.2987, 0.2016], ["O", "1a", 0.9311, 0.7474, 0.9066], ["O", "1a", 0.9693, 0.2572, 0.533]], "relaxed_in": "r²SCAN", "starting_structure": "a measured one from the Crystallography Open Database"}, "values": {"host_band_gap_eV": 3.66, "stable_charges": null, "transition_levels": [{"charges": "+1/-1", "above_valence_band_eV": null, "below_conduction_band_eV": null}]}, "ground_state": {"method": "r²SCAN", "program": "our DFT code", "energy_above_hull_meV_per_atom": 3, "magnetic_order": "none"}, "notes_on_the_results": {"notes": ["Charges from +1 to −1 were calculated, in a supercell of 112 atoms whose images lie 10.1 Å apart. There, at one mean-value k-point, away from Γ, VASP relaxed nine defect structures with PBEsol, and then, with r²SCAN, the best at each charge that the defect held. A relaxation stops, often at its first step in the second functional, once it is predicted to gain under 4 meV more in the first or 8 meV in the second, and that gain is counted. One that runs out of steps may have up to 50 meV left. The size correction (after Kumagai and Oba) uses a static permittivity of 36 to 100 by axis. Of three sites it is on the one that is lowest at a charge of −1, by 0.12 and 0.18 eV in PBEsol. Its other charges were started only there, and on another site its levels may differ. Of the 14 sites that Bi has, only three were calculated.", "VASP then ran HSE06 on two of the defect's structures and on the perfect cell, with the atoms held. Those are the states that were stable in r²SCAN or might become so, and the hybrid hasn't tested any other charge. The valence-band top is the perfect cell's highest level, moved by r²SCAN's step from its k-point to the true top, and the gap of 3.7 eV is HSE06's by our DFT code. These values leave out spin–orbit coupling, which narrows the ground state's gap by 0.33 eV.", "The study in r²SCAN has these doubts. At a charge of +1, but for the move of the valence-band top to HSE06's, holes are bound hardly more deeply than in the perfect crystal, if at all, and may lie on the host. So that charge isn't counted. Whether a charge more positive than 0 is stable isn't known, since that turns on an energy that this method can't give. The hybrid ran only on its structures, so a level beside a charge of +1 isn't settled here either.", "As the Fermi level rises through the gap, the defect's charge seems to go from +1 to −1. (+1/−1) isn't settled: at a charge of 0, the search for a trapped hole found only one that has at most a quarter of its orbital on any one atom, and whose depth this method can't give. Such a carrier can still be a small polaron that one atom shares with its neighbours. By r²SCAN or r²SCAN+rVV10, with the self-interaction taken out, most that we examined had over two thirds of their orbital on seven atoms. Whatever that state's energy, the charges +1 and −1 cross 0.81 eV above the valence-band top and 2.85 eV below the conduction-band bottom, so the acceptor level is at least that deep. The charge of +1 may not be stable at all, since the state at a charge of 0 may lie lower.", "Counting from the valence-band top, the study from r²SCAN's energies, in the same gap, has (+1/−1) unsettled at 0.89 eV. Not all of that study's levels are settled.", "At a charge of −1, it has 5 O at 2.28 to 2.74 Å, where Bi had 5 O at 2.08 to 2.72 Å. At a charge of +1, it has 6 O at 2.31 to 2.80 Å, where Bi had 6 O at 2.08 to 2.86 Å.", "The remaining notes are on the crystal's structure and ground state.", "The ground state's band edges weren't searched for again with spin–orbit coupling, so its gap with that may be too wide.", "Without spin–orbit coupling, a wide gap in r²SCAN of an oxide of Bi is typically within about 10% of the measured edge of absorption."]}, "run_times": {"this_property": ["Our DFT code, r²SCAN single point (56 atoms, 12 k-points): 28 s on 16 vCPUs (AMD EPYC).", "Our DFT code, HSE06 single point with band energies (56 atoms, 9 k-points, bands at 3 k-points): 6.4 min on 32 vCPUs (AMD EPYC).", "Our DFT code, r²SCAN single point with band energies (56 atoms, 32 k-points, bands at 4 k-points): 45 s on 16 vCPUs (AMD EPYC).", "Our DFT code, r²SCAN DFPT Γ-point phonons, permittivity and Born charges with their ground state (56 atoms, 12 k-points, further k-points of its own for the field's response): 12 min on 16 vCPUs (AMD EPYC).", "pydefect, finite-size charge corrections, 19 runs: 2 to 8 s each on 4 vCPUs, summing to 69 s.", "Its runs, timed or not, include those on the perfect crystal, and the semilocal search for the defect's structures."]}}